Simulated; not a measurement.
{"material": "amorphous SiO₂/largely crystalline HfO₂ with an oxide layer of 50% La and 50% Mg", "family": "dipole layers between amorphous silica and largely crystalline hafnia", "design": {"dopant": "La", "codopant": "Mg", "share": 50}, "added_cations_1e14_per_cm2": {"La": 3.63, "Mg": 3.63}, "method": "Learned potentials made this structure. NEP89 quenched the two films, and PET-MAD relaxed them, and then, with every mass set to 25 u, melted the middle of the stack at 5000 K, held it at 3200 K for 4.5 ps, cooled it to 1400 K in 9 ps and then to 100 K, and relaxed it. r²SCAN at 500 eV (PAW, Γ point, dipole correction) then relaxed it for up to 12 steps, towards 0.12 eV/Å. Atoms tagged 0 stayed where the potentials put them, and those tagged 2 moved as one body. The undoped stacks' and crystalline oxides' values were calculated beforehand in the DFT code, with the same PAW files. A threshold shift is the vacuum step of a blank, which is the same stack with a layer of HfO₂, less this stack's.", "check_against_measurements": "This method missed its check: for six elements, differences between mean shifts were 0.32 V off, where 0.25 was allowed and predicting no change gives 0.44. That supports a large change's direction, and not its size. The other quantities are unchecked.", "limits": "There is no silicon channel, gate metal or fixed charge, and the layer was put at the interface by hand. The potentials have no explicit long-range electrostatics. PET-MAD's energies favour large dipoles more than r²SCAN's do, so it probably exaggerates differences between layers. The slab's free faces can set its gap. The melt's height is fixed by an assumed volume for each oxide, which the added thickness mostly repeats.", "note": "This is one small glass. Its step scatters from glass to glass by 0.6 to 1.2 V, depending on the layer, so only the mean of many is a prediction. A state's shares are as the DFT code divides it among the atoms, and another division would give other shares.", "zero_of_the_shifts": "The blank only adds HfO₂ to HfO₂, which should shift nothing, yet its vacuum step lies 0.26 ± 0.05 V from that of the stack with no layer, for an unknown cause. So the zero of these shifts is unsure by about that much, and those from the blank were mostly more negative than the measured ones.", "threshold_shift_of_all_cells_V": {"mean": -0.512, "standard_error": 0.077, "cells": 128, "mean_from_the_stack_with_no_layer": -0.247}, "r2SCAN": {"vacuum_step_hafnia_less_silica_eV": -0.091, "slab_gap_eV": 3.529, "highest_filled_state_shares": {"Si": 0.0, "O": 0.94, "Hf": 0.04, "La": 0.01, "Mg": 0.01}, "lowest_empty_state_shares": {"Si": 0.25, "O": 0.58, "Hf": 0.01, "La": 0.16, "Mg": 0.01}, "threshold_shift_V": -1.51, "largest_force_left_eV_per_angstrom": 0.346, "dopants": {"La": {"effective_coordination_number": 5.7, "oxygen_bond_angstrom": 2.471, "share_of_its_oxygens_on_Si": 0.57, "share_of_its_oxygens_on_Hf": 0.57}, "Mg": {"effective_coordination_number": 4.07, "oxygen_bond_angstrom": 2.003, "share_of_its_oxygens_on_Si": 0.56, "share_of_its_oxygens_on_Hf": 0.5}}, "Si_O_Si_bridges": 40, "oxygens_on_one_Si": 16, "O_O_bonds": 0}, "structure_from_the_learned_potentials": {"cell_angstrom": [10.5, 10.5, 29.0], "elements": "Si Si Si Si O Si O O O O O O O O Si O Si O O O O Si Si O Si O Si Si O Si O Si O O Si O O Si Si O Si O O O Si O Si O O O O O O O O Si O O O Si O O O O O O Si O O O Si O O O O Hf Hf Hf O O Hf O Hf O Hf O O Hf O O Hf Hf O O Hf Hf O O Hf Hf O O O O Hf O O Hf O Hf O O Hf O O O O O O O Hf O O O O Hf Hf O O O O O Hf Hf O O O O O O O O Hf Hf La O O O O Mg O La O O Mg O Mg O O Mg La La", "tags": "101101010100101010011001100100000010100100011100110111110010110101011110122222222111122111122121111111221112212121212212111211212211122212122222111111111111111111", "positions_angstrom": [[6.949, 0.82, 9.938], [0.029, 0.477, 6.36], [6.793, 1.572, 12.83], [2.418, 1.99, 10.166], [0.359, 4.674, 5.72], [10.281, 3.632, 10.973], [9.82, 3.483, 7.743], [9.998, 3.586, 12.565], [0.684, 6.24, 7.93], [6.588, 0.68, 11.495], [0.181, 1.954, 5.708], [3.672, 9.9, 8.012], [10.373, 9.338, 12.383], [10.15, 7.222, 5.732], [5.114, 3.483, 9.527], [7.643, 7.976, 5.809], [10.335, 6.115, 9.332], [6.54, 6.491, 7.608], [8.519, 3.264, 5.44], [6.356, 2.417, 9.668], [3.066, 10.11, 13.313], [5.299, 6.483, 8.619], [2.772, 0.63, 7.41], [7.383, 8.112, 13.497], [8.639, 1.243, 15.076], [7.267, 3.893, 7.662], [9.726, 9.904, 8.881], [6.59, 7.032, 14.35], [4.418, 3.445, 8.111], [9.18, 8.419, 6.236], [9.658, 9.838, 5.56], [4.358, 3.107, 6.541], [4.987, 6.878, 5.529], [2.139, 1.494, 8.638], [0.544, 8.682, 11.081], [1.559, 10.446, 6.568], [4.966, 7.164, 14.527], [0.732, 6.16, 6.3], [6.57, 6.749, 6.019], [5.195, 7.937, 9.246], [3.713, 6.039, 6.192], [9.44, 8.628, 7.855], [3.912, 6.239, 7.796], [5.459, 1.708, 13.769], [4.752, 9.491, 9.203], [1.221, 3.873, 16.005], [8.556, 4.02, 8.617], [9.779, 0.637, 7.804], [6.996, 3.149, 12.51], [9.928, 3.009, 18.419], [2.232, 6.563, 5.799], [1.031, 2.567, 10.791], [5.43, 5.131, 9.712], [8.728, 2.854, 15.027], [8.912, 3.302, 10.08], [2.75, 3.67, 15.462], [7.074, 5.351, 5.369], [8.817, 5.601, 8.94], [10.358, 7.396, 10.344], [9.993, 3.36, 6.131], [2.145, 8.534, 11.349], [2.504, 0.711, 11.157], [3.708, 4.437, 5.844], [0.468, 9.777, 9.847], [3.584, 1.677, 6.452], [10.162, 0.64, 14.965], [7.146, 3.866, 6.037], [3.792, 2.948, 10.467], [4.397, 9.665, 10.772], [8.412, 0.083, 9.73], [3.133, 9.783, 11.747], [5.812, 2.971, 5.807], [2.126, 3.138, 18.613], [0.709, 6.587, 23.578], [7.712, 6.587, 23.571], [4.212, 10.468, 22.101], [5.961, 2.633, 23.201], [7.711, 10.47, 22.102], [5.961, 4.103, 21.808], [9.464, 6.632, 21.616], [9.46, 2.632, 23.208], [6.051, 3.384, 18.192], [4.311, 9.348, 18.428], [3.805, 2.899, 16.438], [9.205, 6.677, 16.143], [5.963, 6.631, 21.615], [9.462, 4.104, 21.817], [4.122, 4.037, 18.333], [8.813, 8.142, 18.087], [4.232, 2.632, 19.785], [7.623, 9.821, 17.896], [7.712, 5.218, 22.098], [7.707, 3.78, 23.628], [0.713, 5.405, 19.86], [0.712, 5.22, 22.104], [4.073, 6.882, 16.308], [3.502, 5.092, 15.101], [7.673, 0.142, 19.818], [0.694, 4.491, 17.935], [2.565, 1.39, 19.472], [9.92, 8.411, 15.47], [7.791, 2.67, 19.92], [2.458, 1.384, 21.618], [2.46, 9.356, 21.817], [9.422, 1.467, 19.508], [2.692, 5.466, 17.77], [6.251, 8.48, 18.73], [0.709, 10.47, 22.104], [5.963, 1.38, 21.618], [5.808, 6.707, 19.507], [2.458, 6.634, 21.62], [9.479, 5.479, 14.63], [4.211, 5.219, 22.099], [5.228, 5.996, 17.633], [4.213, 6.585, 23.574], [7.255, 6.952, 15.847], [9.46, 9.355, 21.812], [4.212, 3.778, 23.626], [4.224, 0.153, 20.027], [5.962, 9.352, 21.811], [6.042, 1.764, 19.533], [9.111, 5.316, 17.804], [9.42, 0.243, 17.917], [0.711, 1.338, 23.579], [7.654, 5.784, 19.88], [9.608, 6.773, 19.33], [2.461, 2.632, 23.204], [6.639, 5.481, 13.678], [7.71, 9.029, 23.629], [0.708, 9.03, 23.629], [0.751, 0.564, 19.948], [0.737, 8.058, 19.597], [2.342, 6.848, 19.36], [2.46, 7.883, 23.205], [4.212, 9.027, 23.628], [0.712, 3.78, 23.631], [5.778, 0.467, 17.929], [7.712, 1.337, 23.578], [4.225, 5.355, 19.968], [4.21, 1.336, 23.573], [2.461, 4.105, 21.815], [9.461, 1.383, 21.621], [5.962, 7.881, 23.201], [9.46, 7.881, 23.201], [4.918, 4.118, 13.26], [2.555, 2.843, 14.052], [0.439, 4.962, 10.31], [2.821, 8.004, 17.624], [7.58, 0.44, 16.041], [9.004, 9.08, 13.808], [4.761, 8.938, 16.432], [4.806, 0.618, 15.724], [2.818, 0.227, 17.81], [5.996, 10.475, 8.932], [8.208, 4.313, 13.563], [0.457, 6.66, 17.478], [10.426, 3.842, 14.594], [4.054, 7.88, 19.817], [8.041, 0.789, 13.562], [7.868, 4.091, 18.606], [1.109, 1.002, 13.25], [0.636, 9.214, 17.361]]}, "structure_after_r2SCAN": {"cell_angstrom": [10.5, 10.5, 29.0], "elements": "Si Si Si Si O Si O O O O O O O O Si O Si O O O O Si Si O Si O Si Si O Si O Si O O Si O O Si Si O Si O O O Si O Si O O O O O O O O Si O O O Si O O O O O O Si O O O Si O O O O Hf Hf Hf O O Hf O Hf O Hf O O Hf O O Hf Hf O O Hf Hf O O Hf Hf O O O O Hf O O Hf O Hf O O Hf O O O O O O O Hf O O O O Hf Hf O O O O O Hf Hf O O O O O O O O Hf Hf La O O O O Mg O La O O Mg O Mg O O Mg La La", "tags": "101101010100101010011001100100000010100100011100110111110010110101011110122222222111122111122121111111221112212121212212111211212211122212122222111111111111111111", "positions_angstrom": [[6.93, 0.797, 9.851], [0.029, 0.477, 6.36], [6.712, 1.667, 12.634], [2.452, 1.986, 10.157], [0.359, 4.674, 5.72], [10.27, 3.582, 10.925], [9.82, 3.483, 7.743], [9.925, 3.386, 12.488], [0.684, 6.24, 7.93], [6.479, 0.678, 11.375], [0.181, 1.954, 5.708], [3.672, 9.9, 8.012], [10.191, 9.365, 12.291], [10.15, 7.222, 5.732], [5.137, 3.472, 9.518], [7.643, 7.976, 5.809], [10.331, 6.109, 9.334], [6.54, 6.491, 7.608], [8.519, 3.264, 5.44], [6.368, 2.381, 9.535], [3.09, 10.123, 13.326], [5.299, 6.483, 8.619], [2.772, 0.63, 7.41], [6.972, 8.366, 13.275], [8.346, 1.361, 14.876], [7.267, 3.893, 7.662], [9.726, 9.904, 8.881], [6.508, 7.071, 14.051], [4.418, 3.445, 8.111], [9.18, 8.419, 6.236], [9.658, 9.838, 5.56], [4.358, 3.107, 6.541], [4.987, 6.878, 5.529], [2.139, 1.494, 8.638], [0.488, 8.691, 11.081], [1.559, 10.446, 6.568], [4.906, 6.708, 14.262], [0.732, 6.16, 6.3], [6.57, 6.749, 6.019], [5.172, 7.918, 9.263], [3.713, 6.039, 6.192], [9.44, 8.628, 7.855], [3.912, 6.239, 7.796], [5.443, 1.751, 13.627], [4.738, 9.47, 9.203], [1.039, 3.736, 15.761], [8.556, 4.02, 8.617], [9.779, 0.637, 7.804], [6.9, 3.22, 12.231], [9.78, 2.928, 18.05], [2.232, 6.563, 5.799], [1.037, 2.563, 10.713], [5.447, 5.122, 9.679], [8.044, 2.941, 14.929], [8.902, 3.271, 10.044], [2.51, 3.591, 15.107], [7.074, 5.351, 5.369], [8.817, 5.601, 8.94], [10.35, 7.391, 10.329], [9.993, 3.36, 6.131], [2.071, 8.565, 11.424], [2.482, 0.713, 11.151], [3.708, 4.437, 5.844], [0.486, 9.76, 9.814], [3.584, 1.677, 6.452], [9.992, 1.316, 14.847], [7.146, 3.866, 6.037], [3.818, 2.917, 10.437], [4.336, 9.652, 10.753], [8.411, 0.07, 9.711], [3.104, 9.8, 11.766], [5.812, 2.971, 5.807], [1.991, 3.053, 18.282], [0.561, 6.47, 23.188], [7.564, 6.469, 23.181], [4.064, 10.351, 21.711], [5.813, 2.515, 22.811], [7.563, 10.352, 21.712], [5.813, 3.986, 21.418], [9.315, 6.514, 21.226], [9.312, 2.515, 22.818], [5.902, 3.277, 17.801], [4.194, 9.234, 18.039], [3.672, 2.936, 16.047], [9.191, 6.67, 15.813], [5.814, 6.513, 21.225], [9.314, 3.986, 21.427], [3.986, 3.93, 17.965], [8.705, 8.069, 17.786], [4.102, 2.516, 19.403], [7.468, 9.697, 17.501], [7.564, 5.1, 21.708], [7.559, 3.663, 23.238], [0.577, 5.31, 19.524], [0.564, 5.102, 21.714], [3.78, 6.739, 16.009], [3.094, 5.078, 14.73], [7.508, 0.028, 19.428], [0.569, 4.412, 17.643], [2.431, 1.293, 19.092], [9.797, 8.477, 15.161], [7.634, 2.565, 19.513], [2.31, 1.266, 21.228], [2.312, 9.239, 21.427], [9.26, 1.375, 19.127], [2.55, 5.401, 17.429], [6.098, 8.338, 18.273], [0.561, 10.353, 21.714], [5.815, 1.263, 21.228], [5.658, 6.592, 19.119], [2.309, 6.517, 21.23], [9.457, 5.335, 14.418], [4.063, 5.101, 21.71], [5.056, 5.893, 17.233], [4.065, 6.468, 23.184], [7.25, 7.011, 15.499], [9.312, 9.237, 21.422], [4.064, 3.66, 23.236], [4.074, 0.039, 19.626], [5.814, 9.235, 21.421], [5.894, 1.637, 19.128], [8.998, 5.246, 17.436], [9.228, 0.199, 17.525], [0.563, 1.22, 23.189], [7.505, 5.674, 19.486], [9.454, 6.674, 18.998], [2.313, 2.514, 22.814], [6.803, 5.669, 13.21], [7.562, 8.911, 23.239], [0.56, 8.912, 23.239], [0.608, 0.433, 19.508], [0.591, 7.957, 19.327], [2.209, 6.767, 19.056], [2.312, 7.765, 22.815], [4.064, 8.91, 23.238], [0.563, 3.663, 23.241], [5.627, 0.336, 17.5], [7.563, 1.22, 23.188], [4.084, 5.254, 19.587], [4.062, 1.218, 23.183], [2.313, 3.987, 21.425], [9.312, 1.266, 21.232], [5.814, 7.763, 22.811], [9.312, 7.764, 22.812], [4.976, 4.352, 13.339], [2.38, 2.662, 13.781], [0.406, 4.955, 10.331], [2.645, 7.943, 17.36], [7.488, 0.215, 15.628], [8.662, 9.183, 13.63], [4.503, 8.744, 15.988], [4.429, 0.484, 15.275], [2.694, 0.168, 17.392], [6.002, 10.405, 8.87], [8.215, 4.395, 13.163], [0.346, 6.619, 17.175], [9.95, 3.476, 14.768], [3.952, 7.787, 19.47], [8.037, 0.905, 13.286], [7.735, 3.976, 18.174], [0.838, 1.104, 13.034], [0.512, 9.187, 17.209]]}, "run_times": ["melt and quench of 2 cells with the learned potential PET-MAD, 64 runs (162 atoms): 2,331 to 4,431 s each on 4 vCPUs (AMD EPYC, Intel Xeon).", "r²SCAN relaxation, 128 runs (162 atoms): 132 to 919 s each on 16 vCPUs (AMD EPYC, Intel Xeon).", "HSE06 single point, 4 runs (162 atoms): 407 to 680 s each on 16 vCPUs (AMD EPYC, Intel Xeon)."]}